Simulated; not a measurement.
{"formula": "Sc6RhTe2", "space_group": "P-62m", "property": "optical response and colour of a metal", "method": {"name": "r²SCAN", "program": "dft", "known_error": "In our tests on 21 metals, its reflectance near 633 nm missed the measured one by 4 percentage points in the median, but by 19 to 28 in copper, TiN and AuAl₂, and in an earlier test by 38 in VN."}, "notes": ["The spectrum is that of independent particles, without local fields or spin–orbit coupling. The free electrons' damping isn't calculated, but taken as 0.1 eV. The transitions between bands are smeared by 0.1 eV, and their lifetimes, which would smooth peaks and dips, are left out.", "A reflectance is a flat surface's at normal incidence, and the colour is that of its mirror reflection in daylight. They and ε are means over polarisations. The film is free-standing and has that mean ε, and the sunlight is AM1.5G. The sphere is far smaller than the wavelength, and a value for a range is a mean over photon energy. The dip is the lowest clear local minimum from 390 to 750 nm, and its place is only rough.", "These are the figures of the magnetic order that is given, and can change much with that order. The plasma energy and colour can be far off if the moments are false.", "The lowest plasmon is taken as the first energy at which ε₁ rises through zero with an ε₂ under 2, or under 5 if that zero is sharp. The strongest peak of energy loss can lie far higher. Over 8 eV ε₁ often grazes zero, so the plasmon can be many eV wide, and another zero could have counted. Its energy hasn't been tested against measurement."], "caution": "The crystal's structure or ground state is in some doubt; see the notes after the results.", "values": {"unscreened_plasma_energy_of_free_electrons_eV": 2.0, "least_unscreened_plasma_energy_over_polarisations_eV": 1.48, "polarisation_of_plasmon_and_onset": "along c", "lowest_plasmon_eV": 15.18, "interband_onset_eV": null, "reflectance_percent": {"450 nm": 38, "550 nm": 42, "633 nm": 52, "650 nm": 53}, "permittivity_at_633_nm": {"ε1": -2.4, "ε2": 14}, "dip_in_reflectance": {"wavelength_nm": 480, "reflectance_percent": 37}, "interband_ε2": {"0.5 eV": 59, "0.75 eV": 38, "1 eV": 30, "1.25 eV": 28, "1.5 eV": 22, "2 eV": 13, "3 eV": 12, "5 eV": 7.2}, "plasmonic_quality_−ε1/ε2_at_633_nm": 0.18, "colour_CIELAB": {"L*": 72, "a*": 7, "b*": 7, "C*": 10}, "sunlight_absorbed_by_an_opaque_piece_percent": 48, "daylight_through_a_10_nm_film_percent": 39, "width_of_hyperbolic_range_eV": 0.0, "absorption_of_a_small_sphere_in_water_um2_per_um3": {"400 to 700 nm": 19, "700 to 1350 nm": 6.1}, "mean_interband_ε2_from_800_to_2500_nm": 33}, "structure": {"cell": {"a": 7.771, "c": 3.795}, "sites": [["Sc", "3f", 0.3913, 0, 0], ["Sc", "3g", 0.7592, 0, 0.5], ["Rh", "1a", 0, 0, 0], ["Te", "2d", "1/3", "2/3", 0.5]], "relaxed_in": "r²SCAN", "starting_structure": "a measured one from the Crystallography Open Database"}, "ground_state": {"method": "r²SCAN", "program": "dft", "energy_above_hull_meV_per_atom": 0, "magnetic_order": "ferromagnetic", "kind_of_order_is_decided_in_this_method": false}, "notes_on_the_results": {"notes": ["The free electrons' plasma energy is 2.00 eV (1.5 across c and 2.8 along c). The plasmon is given for light polarised along c, where the crystal conducts best. That polarisation's ε₁ first rises through zero at 0.94 eV, but with an ε₂ of 27 that is too damped to count as a plasmon. The lowest zero that is sharp, or has little loss, is the plasmon at 15.18 eV.", "Up to 8 eV, the mean ε₂ of the transitions between bands has local peaks of 13 at 3.2 eV and 9.7 at 5.4 eV. For light polarised along c, the ε₂ of the transitions between bands is already over 1 at 0.3 eV, the lowest energy that is looked at, so no onset is given. A clear window, in which it stays under 1 just above the plasmon, is looked for only where the plasmon lies under 5 eV.", "At 633 nm, depending on the polarisation, it reflects 50% across c and 56% along c, a contrast of 6 points.", "The absorption of a small sphere of it in water has no strong, clear peak between 0.5 and 5 eV, but rises to 58 μm² per μm³ by 5 eV. The sphere's plasmon needs ε₁ near −3.5 and a small ε₂.", "From 4.47 eV to 5.32 eV, ε₁ is negative for one polarisation and positive for another, and that is the widest of several such stretches. But to count as hyperbolic it has to be larger in size than ε₂ in both, and no such range is 0.05 eV wide. Within that stretch it comes nearest at 4.98 eV, where ε is 1.1 + 7.7i across c and −0.98 + 6.3i along c.", "The remaining notes are on the crystal's structure and ground state.", "The magnetic order is undecided, since the lowest states are too close to rank with confidence. DFT often gives a metal weak moments that the real one lacks, so this one's may not be real."]}, "run_times": {"this_property": ["r²SCAN single point with independent-particle optics (9 atoms, 637 k-points, 92 empty bands, spin-polarised): 52 min on 4 vCPUs (AMD EPYC)."]}}